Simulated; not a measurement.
{"formula": "Mg3PN", "space_group": "R-3c", "property": "large polarons", "method": {"name": "r²SCAN, by Fröhlich's model and Feynman's solution of it, from the band masses, the Born charges and the vibrations at Γ", "program": "dft", "known_error": "In our tests on six simple semiconductors and halides, the electrons' coupling lay within 20% of the value that follows from measurements in five (listed by Devreese, arXiv:cond-mat/0004497) and was half of it in CuCl (whose measured phonon we took from memory), and holes, edges of d or f bands and compounds of Pb, Bi or Po weren't tested."}, "notes": ["Masses are in electron masses, at the polar phonons' energy from each band edge, and α is the Fröhlich coupling. The model leaves out short-range forces, which can trap a carrier whatever its α.", "The remaining notes are on the crystal's structure and ground state.", "The gap in r²SCAN is typically 20 to 30% too narrow, by our tests."], "caution": "Some of these results are doubtful; see the notes after them.", "structure": {"cell": {"a": 5.902, "c": 14.311}, "sites": [["Mg", "18e", 0.4481, 0, 0.25], ["P", "6a", 0, 0, 0.25], ["N", "6b", 0, 0, 0]], "relaxed_in": "r²SCAN", "starting_structure": "a calculated one from the Alexandria database"}, "values": {"electron_frohlich_coupling": null, "electron_polaron_binding_meV": null, "electron_polaron_mass_m_e": null, "hole_frohlich_coupling": null, "hole_polaron_binding_meV": null, "hole_polaron_mass_m_e": null, "mean_longitudinal_polar_phonon_meV": null}, "ground_state": {"method": "r²SCAN", "program": "dft", "energy_above_hull_meV_per_atom": 0, "magnetic_order": "none"}, "notes_on_the_results": {"notes": ["A vibration at Γ is imaginary, at 46i cm⁻¹, so the crystal would distort. That vibration's kinetic energy is 98% Mg.", "ε∞ is 7.65. What follows is for the undistorted crystal, and leaves out any vibration that stays imaginary with the long wave's own field. By the others, 1/ε∞ − 1/ε₀, as a mean over directions, is 0.0959. The longitudinal polar modes that screen most lie between 26 and 79 meV. One mean stands for them only roughly. Of all this, only ε∞ counts as a value.", "Electrons, at Γ: the conductivity mass is 0.38, and α uses ⟨√m⟩² = 0.37, over 2 bands. Summed over the polar modes, α is 1.00, and with a mean phonon of 49 meV the length √(ħ/2mω) is 14.4 Å. The polaron is bound by 49.8 meV, and its mass is 0.46. By direction and band, the masses run from about 0.18 to 0.99 or more, so one mass stands for them only roughly. None of these numbers for the electrons counts as a value, since the crystal would distort.", "Holes, at Γ: the conductivity mass is 0.38, and α uses ⟨√m⟩² = 0.45. Summed over the polar modes, α is 1.07, and with a mean phonon of 50 meV the length √(ħ/2mω) is 13.1 Å. The polaron is bound by 53.9 meV, and its mass is 0.49. With the band's anisotropy, the coupling is taken to add to the polaron's mass as α = 1.42 would in a round band. By direction and band, the masses run from about 0.16 to 0.78 or more, so one mass stands for them only roughly. None of these numbers for the holes counts as a value, since the crystal would distort."]}, "run_times": {"this_property": ["r²SCAN DFPT Γ-point phonons, permittivity and Born charges with their ground state (10 atoms, 5×5×5 k-mesh, further k-points of its own for the field's response): 26 s on 16 vCPUs (Intel Xeon).", "r²SCAN single point with band energies, 3 runs (10 atoms, 4×4×4 k-mesh): from 6 s (bands at 15 k-points) to 9 s (bands at 56 k-points) on 4 vCPUs (Intel Xeon), summing to 22 s.", "Together these used 8.4 vCPU-minutes."]}}